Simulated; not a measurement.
{"formula": "NdPt2", "space_group": "Fd-3m", "property": "relaxed structure and formation energy", "method": {"name": "r²SCAN", "program": "our DFT code", "known_error": "On compounds of trivalent lanthanides with 4f in the core in our tests, it missed measured volumes by 1.5% and five formation enthalpies by 0.1 eV per atom on average. Its competing phases and elements may have used one too. Put on one zero, their energies agreed within 0.13 meV per atom in nine of ten, but about one magnetic run in fifty ended in another state."}, "notes": ["A learned potential took the relaxation's first steps, and DFT finished it. No distortion of lower symmetry was looked for, except any that an order of spins or orbitals brings, so the crystal may be unstable against one.", "The values with spin–orbit coupling rest on a further run, with no atom moved. All the others leave it out. In our tests on six compounds, our DFT code and VASP differed by 0.01 eV per atom on average in the coupling's effect on the formation energy. The coupling's change in the states at the Fermi level is from a coarse mesh of k-points, which in our tests left it up to 0.06 per eV per atom off.", "The hull is built from a list of measured and predicted phases of these elements, in the same method. Most of those were relaxed by a learned potential and then loosely by DFT, which in a few left the potential's cell as it was.", "The states at the Fermi level are averaged over about 0.1 eV.", "The formation energy is relative to double hcp Nd and fcc Pt.", "Our list of phases has no other structure of this formula, so none was compared.", "Nd is calculated as trivalent, with its 4f electrons held in the core, so their moment and levels are left out. Its PAW file is pslibrary's, regenerated with an added f projector that was set by agreement with VASP.", "Holding 4f in the core leaves false steps in formation energy from one lanthanide to the next. The energy above the hull mostly cancels these steps. A frozen 4f shell overstates the lanthanides' contraction. In our r²SCAN tests against measured cells, insulators' volumes were typically 2% too large with Pr or Nd and 1 to 2% too small with Dy to Tm, against 0.5% too large with Y, La or Lu.", "Its values with spin–orbit coupling are our DFT code's without it, plus the changes that VASP finds in r²SCAN, since our DFT code can't add it with our PAW files that hold 4f electrons in the core."], "structure": {"origin_choice": 2, "cell": {"a": 7.757}, "sites": [["Nd", "8a", 0.125, 0.125, 0.125], ["Pt", "16d", 0.5, 0.5, 0.5]], "relaxed_in": "r²SCAN", "before_relaxation": {"source": "a measured one from the Crystallography Open Database", "space_group": "Fd-3m", "origin_choice": 2, "cell": {"a": 7.694}, "sites": [["Nd", "8a", 0.125, 0.125, 0.125], ["Pt", "16d", 0.5, 0.5, 0.5]]}}, "values": {"formation_energy_eV_per_atom": -1.138, "energy_above_hull_meV_per_atom": 0, "band_gap_eV": 0.0, "states_at_fermi_level_per_eV_per_atom": 0.28, "unenhanced_sommerfeld_coefficient_mJ_per_K2_per_mol_of_atoms": 0.65, "density_g_per_cm3": 15.21, "volume_Å3_per_atom": 19.45, "magnetic_order_without_4f_moments": "none", "formation_energy_with_spin_orbit_eV_per_atom": -1.11, "band_gap_with_spin_orbit_eV": 0.0, "states_at_fermi_level_with_spin_orbit_per_eV_per_atom": 0.26, "dimensions_of_bonding": 3, "is_polar": false, "nearest_neighbours_Å": {"Pt–Pt": 2.74, "Nd–Pt": 3.22}, "neighbours": {"Nd": "12 Pt at 3.22 Å and 4 Nd at 3.36 Å", "Pt": "6 Pt at 2.74 Å and 6 Nd at 3.22 Å [icosahedron]"}, "lowest_mixture_of_other_formulas": [{"formula": "NdPt3", "space_group": "R-3m", "share_of_atoms": 0.533, "formation_energy_eV_per_atom": -0.985, "structure_is_by_analogy": true}, {"formula": "Nd3Pt4", "space_group": "R-3", "share_of_atoms": 0.467, "formation_energy_eV_per_atom": -1.193, "structure_is_from": "the Materials Project"}], "energy_above_that_mixture_meV_per_atom": -56}, "measured": ["Measured at an unlisted temperature: a = 7.694 Å (Compton and Matthias, Acta Crystallographica 12, 651, 1959; COD 2310887). The relaxed volume is 2.5% larger.", "The measured enthalpy of formation is −1.015 ± 0.025 eV per atom, by direct synthesis calorimetry, taken here to be of the form with space group Fd-3m (Guo and Kleppa, Metallurgical and Materials Transactions B, 1995).", "A measured enthalpy of formation is usually for about 298 K, and from the elements in their standard states. It includes zero-point motion and the heat that the compound and its elements take up from 0 K, which a calculated formation energy leaves out.", "Measured: formation enthalpy -293.8 kJ/mol (powder, direct synthesis calorimetry).", "Measured: formation enthalpy -293.8 kJ/mol, or -1.015 eV/atom (powder, direct synthesis calorimetry).", "Measured: volume 18.98 Å³/atom (diffraction)."], "notes_on_the_results": {"notes": ["The relaxed crystal is itself among the listed phases, one from the Materials Project, and the Materials Project or the COD lists a sample in its space group.", "No lower state came from starting with parallel spins.", "Its electrons could fill whole bands, but these overlap the next by at least 0.70 eV."]}, "run_times": {"relaxation_and_ground_state": ["The learned potential PET-OMat, first guess at the structure, which DFT may not use (6 atoms): 8 s on 4 vCPUs (Intel Xeon).", "Our DFT code, r²SCAN single point, 5 runs (6 atoms): from 5 s (7×7×7 k-mesh, light settings) to 6 s (9×9×9 k-mesh) on 4 vCPUs (AMD EPYC), summing to 28 s.", "Our DFT code, r²SCAN relaxation (6 atoms, 7×7×7 k-mesh, 4 steps): 7 s on 4 vCPUs (AMD EPYC).", "Our DFT code, r²SCAN single point with band energies (6 atoms, 7×7×7 k-mesh, bands at 72 k-points): 7 s on 4 vCPUs (AMD EPYC)."]}}